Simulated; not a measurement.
{"formula": "LaRhO3", "space_group": "Imma", "property": "orbital make-up of the electronic states", "method": {"name": "r²SCAN, with Löwdin's projections of the states", "program": "our DFT code", "known_error": "In our tests on 61 crystals, our DFT code and VASP agreed within 0.05 eV on a centre and 1 point on a share nine times in ten, but another choice of orbitals often changes a share by 10 to 60% of itself, and typically moves a centre by 0.1 eV, or by 0.3 for an early metal's d and 0.7 for a metal's p."}, "notes": ["Our DFT code projects the states on free atoms' orbitals, made orthogonal by Löwdin's method, and our own script averages over energy, so counts and shares are approximate.", "A shell's centre is the mean energy of the middle 80% of its filled states, over all its element's atoms, and its marks are the means around their 10% and 90% points. Its count includes its share of the bonds, so a formally empty shell has one too.", "What a shell has below the lowest energy that is counted, as in the 2s bands of N, O and F, is left out, so its count can be short.", "Energies are from the valence-band top, and states are counted down to −12 eV. A shell may have gaps between its marks, so its centre is a mean and needn't be a level. Weight in a distant band can pull a mark far out, and the centre too.", "The shares of the highest filled and the lowest empty state are means over any states that are degenerate with them. Those within 0.3 eV can differ, since a flatter band nearby can outweigh that state.", "The rest of the states lies in shells that aren't named, such as most elements' outer s, or in no orbital, as between the atoms. Most metals' empty p shells aren't projected on, so their neighbours' counts and shares take in part of that weight.", "The d shell of La is wide enough to take in part of the neighbours' states, so its weight in the filled states can be too high.", "The f shell of La is empty in the free atom, so its count is mixed in from other states, and its weight in the filled states depends much on the projection."], "caution": "The crystal's structure or ground state is in some doubt; see the notes after the results.", "values": {"filled_shells": {"La 5d": {"electrons_per_atom": 1.1, "centre_eV": -4.39, "lower_mark_eV": -6.2, "upper_mark_eV": -1.3}, "La 4f": {"electrons_per_atom": 0.2, "centre_eV": -3.24, "lower_mark_eV": -5.5, "upper_mark_eV": -0.8}, "Rh 4d": {"electrons_per_atom": 7.3, "centre_eV": -2.84, "lower_mark_eV": -6.3, "upper_mark_eV": -0.5}, "O 2p": {"electrons_per_atom": 4.8, "centre_eV": -4.11, "lower_mark_eV": -6.3, "upper_mark_eV": -1.5}}, "shares_within_0.3_eV_of_the_valence_band_top_percent": {"Rh 4d": 62, "O 2p": 31, "La 5d": 4, "La 4f": 1, "the rest": 2}, "shares_within_0.3_eV_of_the_conduction_band_bottom_percent": {"Rh 4d": 67, "O 2p": 20, "La 5d": 3, "La 4f": 1, "the rest": 9}, "shares_of_the_highest_filled_state_percent": {"Rh 4d": 60, "O 2p": 33, "La 5d": 5, "the rest": 2}, "shares_of_the_lowest_empty_state_percent": {"Rh 4d": 67, "O 2p": 23, "La 4f": 1, "La 5d": 1, "the rest": 9}}, "structure": {"cell": {"a": 5.487, "b": 7.934, "c": 5.729}, "sites": [["La", "4e", 0, 0.25, 0.4897], ["Rh", "4a", 0, 0, 0], ["O", "4e", 0, 0.25, 0.9008], ["O", "8g", 0.25, 0.0609, 0.25]], "relaxed_in": "r²SCAN", "starting_structure": "a calculated one from the Alexandria database"}, "ground_state": {"method": "r²SCAN", "program": "our DFT code", "energy_above_hull_meV_per_atom": 27, "magnetic_order": "none"}, "notes_on_the_results": {"notes": ["The remaining notes are on the crystal's structure and ground state.", "The crystal's relaxation began in space group C2/c with 20 atoms in the primitive cell, and ended within 0.03 Å of the higher symmetry of space group Imma.", "The crystal lies 27 meV per atom above another structure of this formula, a measured one (COD 4511446) in space group Pnma.", "In our tests on compounds of Rh, Ir, Pd, Pt or Au with oxygen or a halogen, so narrow a gap in r²SCAN was typically 45 to 65% narrower than HSE06's, which may itself be too wide."]}, "run_times": {"this_property": ["Our DFT code, r²SCAN single point with density of states (10 atoms, 8×8×8 k-mesh, 14×14×14 k-mesh for the density of states): 20 s on 16 vCPUs (AMD EPYC)."]}}